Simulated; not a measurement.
{"formula": "Nb2CuC", "space_group": "P6_3/mmc", "property": "electric field gradients and quadrupole couplings", "method": {"name": "r²SCAN", "program": "dft", "known_error": "In our tests on 74 crystals, 83 quadrupole couplings of various elements lay typically 10% from the measured ones, and within 25% four times in five, though small ones can be far off."}, "notes": ["The gradients are for atoms at rest. Vzz is the tensor's principal value of largest size. A coupling is the size of eQVzz/h, for the isotope's tabulated quadrupole moment Q (Stone, IAEA, INDC(NDS)-0833, 2021)."], "caution": "Some of these results are doubtful; see the notes after them.", "values": {"sites": {"Nb": {"Vzz_1e21_V_per_m2": 4.73, "asymmetry": 0.0, "isotope": "93Nb", "quadrupole_coupling_size_MHz": 36.6, "highest_NQR_line_MHz": 6.11}, "Cu": {"Vzz_1e21_V_per_m2": -6.3, "asymmetry": 0.0, "Vzz_axis": "along c", "isotope": "63Cu", "quadrupole_coupling_size_MHz": 33.5, "highest_NQR_line_MHz": 16.8}, "C": {"Vzz_1e21_V_per_m2": -0.04, "asymmetry": 0.0}}}, "structure": {"cell": {"a": 3.132, "c": 13.15}, "sites": [["Nb", "4f", "1/3", "2/3", 0.5923], ["Cu", "2c", "1/3", "2/3", 0.25], ["C", "2a", 0, 0, 0]], "relaxed_in": "r²SCAN", "starting_structure": "a calculated one from the Open Quantum Materials Database"}, "ground_state": {"method": "r²SCAN", "program": "dft", "energy_above_hull_meV_per_atom": 200, "magnetic_order": "none"}, "notes_on_the_results": {"notes": ["By Löwdin's projections, Cu's d orbitals hold 9.64 electrons, and dxy + dx²−y² − (dxz + dyz)/2 − dz² is +0.04, with z along the axis of Vzz. These counts move charge from anions to cations, so they compare only between sites with like neighbours, and to about 0.03 electron. A positive imbalance makes Vzz more positive, but uneven p orbitals, which aren't counted, often outweigh it.", "At Nb and C, a coarser mesh of k-points may change the gradient by up to a quarter, or by 0.04 × 10²¹ V/m² where it is small."]}, "run_times": {"this_property": ["r²SCAN single point with electric field gradients (8 atoms, 4,732 k-points): 9 s on 16 vCPUs (AMD EPYC).", "r²SCAN single point with electric field gradients (8 atoms, 2,000 k-points): 17 s on 4 vCPUs (AMD EPYC).", "r²SCAN single point (8 atoms, 1,024 k-points): 14 s on 4 vCPUs (AMD EPYC).", "Together these used 4.5 vCPU-minutes."]}}